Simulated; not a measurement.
{"material": "amorphous Si₅₂Y₂₉K₁₃Ca₆ oxide", "nominal_atomic_percent": {"Ca": 2.31, "K": 5.0, "O": 61.54, "Si": 20.0, "Y": 11.15}, "how_its_cells_were_made": "The learned potential PET-MAD-S 1.6 cooled 6 melts of about 99 atoms (starting temperature 3700 to 4100 K) at 81 to 90 K/ps, with its pressure corrected to DFT's, to 45% of their starting temperature, and then to 300 K in a few ps. VASP, in r²SCAN+rVV10 without spin, then relaxed each glass's atoms and volume at 0 K. Springs kept the hot anions from pairing. So fast a quench leaves more disorder than a real glass has, and the composition may really crystallise or unmix.", "cells": 6, "density": {"method": "The volume that VASP's r²SCAN+rVV10 gave after the learned potential's quench.", "known_error": "It was 4% from the measured density (root mean square) in 45 oxide glasses and dense films.", "g_per_cm3": 3.27}, "thermal_conductivity": {"method": "Calculated by the harmonic theory of Allen and Feldman, in r²SCAN+rVV10 without spin, by our plane-wave PAW DFT code. That relaxed each cell's atoms again at its volume, to 0.003 eV/Å, and found its force constants by perturbation theory, at 500 eV and Γ. They were interpolated to 4×4×4 wavevectors, with the long-ranged forces of the Born charges. A mode's diffusivity sums its couplings to the others by the heat flux, and we gave that sum's delta function a Gaussian's standard deviation of 1.2 to 1.3 meV, which is four spacings of the lower half of the modes. The modes have Bose–Einstein statistics, and the structure is frozen at every temperature. Anharmonicity, the long free paths of sound waves, any electrons' heat and a film's interfaces are left out.", "known_error": "It usually reads low, and it failed its check on films. For about 55 bulk oxide glasses at room temperature, it gave a median 0.8 of the measured value, and 0.65 to 1.1 for eight in ten. About a quarter of those were measured as diffusivities, which we multiplied by our own heat capacities. For 19 oxide and nitride films the median was 0.8 too, but that range was 0.5 to 1.6, and it predicted the changes between one laboratory's films no better than assuming none. In–Zn and In–Ga–Zn oxides read 0.45 to 0.75, and no oxide of Hf or Zr could be checked. Other temperatures are nearly unchecked, and the cold values can be much lower still, as Si₃N₄'s was at 100 K.", "numerical_tests": "In tests on three to fourteen oxide cells each, other k-points, a higher cutoff or HSE06 moved the value at 300 K by under 2%. Twice the atoms moved Al₂O₃'s by 2%, and SiO₂'s by −1 ± 8%. VASP's force constants, with our own sum, agreed within 3% in two cells.", "at_300_k_w_per_m_k": 0.662, "its_standard_error_over_the_cells": 0.008, "by_cell_at_300_k_w_per_m_k": {"1": 0.637, "2": 0.645, "3": 0.666, "4": 0.656, "5": 0.678, "6": 0.688}, "thermal_diffusivity_at_300_k_mm2_per_s": 0.336, "by_temperature_w_per_m_k": {"100 K": 0.385, "150 K": 0.499, "200 K": 0.572, "250 K": 0.624, "300 K": 0.662, "400 K": 0.714, "500 K": 0.746, "600 K": 0.767}}, "minimum_thermal_conductivity": {"method": "Cahill and Pohl's formula, for comparison, with the speeds of sound from Voigt's averages of VASP's r²SCAN+rVV10 elastic constants. For those a learned potential proposed how the ions follow a strain.", "known_error": "For about 75 oxides and nitrides, the value at 300 K was a median 1.0 times the measured one, and 0.7 to 1.6 for eight in ten. Such cells' Young's moduli average about a fifth under the measured ones, so the speeds are probably a tenth low.", "longitudinal_and_transverse_speeds_km_per_s": [5.37, 2.87], "at_300_k_w_per_m_k": 0.93, "at_high_temperature_w_per_m_k": 1.0}, "thermodynamics": {"method": "Our harmonic sums over the same r²SCAN+rVV10 modes of our DFT code, at constant volume.", "known_error": "They weren't checked against measurements. They leave out anharmonicity, expansion, the glass transition and the configurational entropy.", "heat_capacity_j_per_g_k": {"100 K": 0.257, "150 K": 0.378, "200 K": 0.471, "250 K": 0.544, "300 K": 0.603, "400 K": 0.687, "500 K": 0.741, "600 K": 0.777}, "vibrational_entropy_at_300_k_j_per_k_and_mole_of_atoms": 18.2, "zero_point_energy_mev_per_atom": 84.1}, "vibrations": {"method": "Our sums over the same harmonic r²SCAN+rVV10 modes and Allen–Feldman diffusivities of our DFT code, with the cells pooled. A participation ratio is 1 where all atoms share a mode's energy equally.", "known_error": "They weren't checked against measurements. In four cells of various glasses, VASP's wavenumbers agreed within about 5 cm⁻¹ (root mean square). So small a cell describes the lowest band poorly, and overstates a localised mode's participation ratio.", "columns": ["per cent of the modes", "their mean diffusivity in mm²/s", "per cent of the conductivity at 300 K", "their mean participation ratio at Γ", "per cent of the infrared intensity at Γ, by the Born charges of every cell"], "by_wavenumber_per_cm": {"0 to 100": [8.5, 0.652, 24.1, 0.25, 0.9], "100 to 200": [18.1, 0.46, 34.9, 0.35, 4.0], "200 to 300": [15.0, 0.302, 17.6, 0.4, 7.9], "300 to 400": [11.8, 0.198, 8.2, 0.35, 7.6], "400 to 500": [11.4, 0.214, 7.3, 0.37, 10.6], "500 to 600": [8.2, 0.203, 4.3, 0.32, 6.3], "600 to 700": [3.1, 0.058, 0.4, 0.16, 1.9], "700 to 800": [3.6, 0.069, 0.4, 0.14, 4.2], "800 to 900": [3.7, 0.061, 0.3, 0.09, 10.4], "900 to 1000": [8.5, 0.16, 1.3, 0.19, 26.3], "1000 to 1100": [6.6, 0.23, 1.1, 0.17, 16.7], "1100 to 1200": [1.3, 0.193, 0.1, 0.08, 3.0], "1200 to 1300": [0.1, 0.037, 0.0, 0.02, 0.2]}}, "dielectric_response": {"method": "Perturbation theory in r²SCAN+rVV10 by our DFT code, on a shifted 2×2×2 mesh, with the ions' part from the harmonic modes at Γ. One soft mode can dominate that part in a cell, so these are medians over every cell.", "known_error": "These weren't themselves checked against measurements. In 356 oxide cells both constants were a median 2% above those of a method in VASP, whose static constant erred by about 25% against measured oxides. That one was 1.6 to 1.8 times too high for five of nine films with much La or Zr, and only 0.4 to 0.6 of the four highest measured constants, those of Nb₂O₅, SrTa₂O₆, LaLuO₃ and a bismuth borate.", "electronic_dielectric_constant": 2.72, "static_dielectric_constant": 9.02, "mean_born_charges_e": {"Ca": 2.39, "K": 1.21, "O": -1.84, "Si": 3.11, "Y": 3.56}}, "run_times": ["r²SCAN+rVV10 relaxation, perturbation theory with a field and Allen–Feldman sums in our DFT code, 6 runs (98 to 101 atoms): 482 to 590 s each on 16 vCPUs (AMD EPYC)."]}